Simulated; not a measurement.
{"formula": "Ti2VO5(OH)", "space_group": "P2_1/c", "property": "band gap", "method": {"name": "HSE06, without phonons or spin–orbit coupling", "program": "dft", "known_error": "In our tests on seven magnetic oxides of Ti or V, HSE06's gap was 0.9 to 2.2 eV wider than the measured one."}, "notes": ["HSE06 can hold up moments and open a false gap in a compound that is really a metal, as many with one d electron or a mixed valence are.", "Coordinates of k are in the reciprocal axes of the conventional cell.", "The remaining notes are on the crystal's structure and ground state.", "r²SCAN+U can choose the wrong magnetic order, or give one to a crystal that really has none."], "caution": "The crystal's structure or ground state is in some doubt; see the notes after the results.", "values": {"band_gap_eV": 2.46, "gap_type": "direct", "valence_top_at": "zone-boundary point k = (0.5, 0, 0)", "conduction_bottom_at": "zone-boundary point k = (0.5, 0, 0)", "least_direct_gap_eV": 2.46, "sizes_of_the_largest_moments_within_atomic_spheres_μB": {"V": 1.51}}, "structure": {"cell": {"a": 8.542, "b": 4.557, "c": 10.029, "beta": 92.74}, "sites": [["Ti", "4e", 0.0934, 0.0014, 0.3768], ["Ti", "4e", 0.2265, 0.0219, 0.1177], ["V", "4e", 0.4094, 0.5109, 0.3502], ["O", "4e", 0.074, 0.2213, 0.2043], ["O", "4e", 0.0886, 0.7126, 0.0408], ["O", "4e", 0.2421, 0.215, 0.9482], ["O", "4e", 0.2449, 0.7033, 0.7838], ["O", "4e", 0.4106, 0.2564, 0.1956], ["O", "4e", 0.4146, 0.7156, 0.5426], ["H", "4e", 0.4046, 0.5748, 0.0598]], "relaxed_in": "r²SCAN+U (U = 1.4 eV on Ti and 1 eV on V)", "starting_structure": "a calculated one from the Materials Project"}, "ground_state": {"method": "r²SCAN+U", "program": "dft", "energy_above_hull_meV_per_atom": 12, "band_gap_eV": 1.14, "magnetic_order": "ferromagnetic", "kind_of_order_is_decided_in_this_method": false}, "notes_on_the_results": {"notes": ["Both edges belong to the majority spin.", "The remaining notes are on the crystal's structure and ground state.", "The magnetic order is undecided, since the lowest states are too close to rank with confidence."]}, "run_times": {"this_property": ["HSE06 single point with band energies (40 atoms, 30 k-points, bands at 7 k-points, spin-polarised): 2.6 min on 16 vCPUs (AMD EPYC)."]}}